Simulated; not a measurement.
{"subject": "SiGe with Al on 1.56% of the Si sites (3.7×10²⁰ cm⁻³)", "series": ["Dopants on 1.56% of the Si sites of SiGe (3.7×10²⁰ cm⁻³)", "Al on Si in SiGe"], "host": {"name": "SiGe", "space_group": "F-43m", "conventional_vectors_ang": {"a": [5.547, 0.0, 0.0], "b": [0.0, 5.547, 0.0], "c": [0.0, 0.0, 5.547]}, "about": "Its lattice was relaxed beforehand in our DFT code, with r²SCAN. It's an ordered model of an alloy whose real crystals are usually disordered.", "conduction_edge_at": "0.83 of the way from Γ to X", "valence_edge_at": "Γ"}, "cell": {"about": "One neutral dopant in a periodic cell with the undoped lattice, so the dopants form an ordered array, all of them substitutional, with no pairs, clusters or compensating defects. It doesn't show whether so much can be dissolved, or how much of it would be active in a real sample. In particular, one neutral dopant can't form a negative DX centre by taking another's electron.", "formula": "Ge64Si63Al", "nearest_dopants_apart_ang": 15.7, "vectors_ang": [[0.0, 11.094, 11.094], [11.094, 0.0, 11.094], [11.094, 11.094, 0.0]]}, "structure": {"method": "r²SCAN in VASP 6.6.1 (our patched build), on a k-mesh of 3×3×3, through Γ, with our own optimiser. PBEsol first relaxed 6 starts with no symmetry in a cell of 64 atoms: the dopant on its site, with its neighbours moved out or in, with a bond broken in either of two ways, and shaken. r²SCAN then relaxed the lowest few there, each with the symmetry that it nearly had, and the best once more with no symmetry and a bond stretched. The lowest, and up to three others that might be lower at this concentration, were then relaxed in this cell. A form with less symmetry is taken only if it's lower by about 0.03 eV. In r²SCAN, a dopant whose valence differs from the replaced atom's began with a moment, and unless one is given lost it, or was lower without it. A hybrid's own relaxation, which wasn't run, might trap a carrier that this leaves free.", "site": "Si site, beside 4 Ge", "point_group": "-43m", "keeps_the_site's_symmetry": true, "dopant's_move_ang": 0.0, "bonds_ang": ["Ge 2.436", "Ge 2.436", "Ge 2.436", "Ge 2.436"], "the_replaced_atom's_bonds_ang": ["Ge 2.402", "Ge 2.402", "Ge 2.402", "Ge 2.402"], "atoms_near_the_dopant_ang": ["Al 0.000 0.000 0.000", "Ge 1.406 -1.406 1.406", "Ge 1.406 1.406 -1.406", "Ge -1.406 -1.406 -1.406", "Ge -1.406 1.406 1.406", "Si 2.778 2.778 -0.018", "Si -2.778 -2.778 -0.018", "Si 2.778 -0.018 2.778", "Si 0.018 -2.778 2.778", "Si -2.778 -0.018 -2.778", "Si 0.018 2.778 -2.778", "Si -0.018 2.778 2.778", "Si -2.778 0.018 2.778", "Si -2.778 2.778 0.018", "Si -0.018 -2.778 -2.778", "Si 2.778 0.018 -2.778", "Si 2.778 -2.778 0.018"]}, "lattice_strain": {"method": "r²SCAN in VASP 6.6.1 (our patched build): the doped cell's stress, less the undoped cell's and corrected for the plane waves' cutoff and the forces left on its atoms, over the host's stiffness. This is the strain that would free the cell, to first order, averaged over the dopant's orientations. It includes the free carriers' own effect. The bands below are at the undoped lattice, and the gap's further change is the undoped host's under this strain, in r²SCAN.", "known_error": "Against measured lattices, for 17 dopants in Si, Ge, diamond, GaAs, GaSb and two oxides, the median error in the strain over the dopants' density was 0.25 Å³, or 9%, with every sign right, which passed our check. In those oxides, Nb's in SrTiO₃ was 1% too large, and Sn's in In₂O₃ 37% too small. It has no layered host.", "mean_linear_strain_percent": 0.054, "linear_strain_over_the_dopants'_density_ang3": 1.49, "gap's_further_change_eV": 0.003}, "bands": {"method": "Each method is a self-consistent run in VASP 6.6.1 (our patched build) on the structure above, with a Gaussian smearing of 0.08 eV and no spin–orbit coupling. Our own script unfolds its orbitals by projecting them on the host's Bloch states. A doped cell's band edge is where most of the weight of the host's edge state has gone, so the dopant's own states may lie in the gap beyond it. Where the dopant splits degenerate states, an edge or valley is the mean of those that fold onto one k-point of the cell. Changes are from the same cell with no dopant, and an edge's own shift is against the mean potential at the cores of the host's atoms beyond the dopant's neighbours. A share on an atom is that of the weight within all the atoms' spheres. Carriers count as free where over half of their orbital (or 35%, if that gives a whole number of them) lies on the host's few states nearest the edge, or nearly all on its nearest dozen, and the edge itself holds some. Two filled orbitals that share one such state evenly count as one. The plane waves reach 330 eV, with the PAW files Al_GW, Ge_GW and Si_GW. The undoped host's Fermi surface for that many carriers comes from fine k-meshes of its primitive cell, in the same method, at 0 K, and gives the rigid bands' values. The unfolded band's shift and slope at 4 pairs of k-points then give the values with the dopant, and those with the same carriers in a uniform background in its place. Those points lie away from the array's Bragg planes, on HSE06's surface for the nearest of 0.5, 1, 2 or 3 carriers in the cell. An ordered array also slows an orbital just by mixing in the host's states that it folds nearby, as a random alloy wouldn't. So the slope is divided by that which the same mixture of up to 14 of the nearest would have in the rigid bands. The Fermi level and the edges keep the array's repulsion between those states, except among nearly level ones, whose mean is taken. The optical mass is ne²/ε₀ωp², with ωp unscreened, so a measured plasma edge lies lower by about √ε∞. It has no enhancement by phonons. None of these functionals has the carriers' dynamical screening, which narrows a real doped crystal's gap, and only the hybrid has part of their exchange. The array folds host states near the valence edge onto each other, and the dopant's self-consistent potential mixes them. The scattering potential is the root-mean-square matrix element between those that first become nearly level, about 0.26 eV from the edge and 0.49 Å⁻¹ apart, times the cell's volume. Where a second band is nearly level at the same wavevector, the mean includes the element with it too, which may be zero by symmetry. In the Born approximation the rate of scattering between them goes as its square. It isn't a mobility, and says nothing of scattering between other states. It's left out where the dopant mixes them strongly with further levels.", "known_error": "The masses missed our check against measured plasma energies: for 10 pairs of host and dopant, HSE06's median error was 32%, and the meta-GGAs' 19 to 34%. In HSE06, Mo in In₂O₃ got no mass, and counts as a miss. P in Ge was within 1%, Sn in In₂O₃ about 10% too light, C in GaAs 45% too heavy, and Nb in SrTiO₃ 65% too light. Two labs' masses for Al in ZnO themselves differ by a factor of 1.8. The rise of the absorption edge, or of the Fermi level over the valence edge, missed our check: for 10 donors in oxides and GaN, HSE06's was always above the measured one, by a median of 0.24 eV, or 82%, and the meta-GGAs' by 0.23 to 0.29 eV. It had the right order in 39 of the 41 pairs of one lab's samples that differ by over 0.05 eV. The gap's narrowing by carriers missed our check: for Si in β-Ga₂O₃ and Zn in GaAs, HSE06 gave only about 12% of that inferred from measurements, and the meta-GGAs about 5%. In our tests on F in ZnO and Al in Si, a cutoff of 620 eV with finer grids moved the meta-GGAs' change of gap, Fermi level and mass by at most 1%. For Al in 54 atoms of Si, a finer k-mesh moved HSE06's by 3%, 1% and under 1%. The array's shape matters. For 147 dopants in two shapes of cell, scaled to one concentration, r²SCAN's change of gap differed by a median of 0.012 eV (28% of it), and for one in ten by over 0.04 eV, or more than its own size. Between two shapes of cell, for 120 donors and acceptors in r²SCAN, the dopant's effect on the Fermi level differed by a median of 0.006 eV (2% of its depth), and for one in ten by over 0.04 eV (9%). Its effect on the mass differed by under 4% of the mass for nine in ten.", "r²SCAN, a meta-GGA": {"k_mesh": "5×5×5, through Γ", "spin": "It was run without spin.", "outcome": "Each dopant gives 1 free hole to the host's valence band, or 3.7×10²⁰ cm⁻³.", "undoped_gap_eV": 0.774, "gap_change_eV": -0.035, "conduction_edge": {"shift_eV": 0.026, "weight_kept_percent": 99, "on_the_dopant_percent": 0.3}, "valence_edge": {"shift_eV": 0.061, "weight_kept_percent": 96, "on_the_dopant_percent": 1.3}, "next_valleys": [{"band": "conduction", "at": "L", "from_the_edge_when_undoped_eV": 0.421, "change_eV": 0.0}], "free_holes": {"with_the_dopant": {"fermi_level_below_the_valence_edge_eV": 0.185, "fermi_level_below_the_conduction_edge_eV": 0.924, "optical_mass_in_electron_masses": 0.299, "unscreened_plasma_energy_eV": 1.3}, "undoped_in_a_uniform_background": {"gap_change_eV": 0.008, "fermi_level_below_the_valence_edge_eV": 0.19, "optical_mass_in_electron_masses": 0.292, "unscreened_plasma_energy_eV": 1.32}, "undoped_with_rigid_bands": {"fermi_level_below_the_valence_edge_eV": 0.19, "optical_mass_in_electron_masses": 0.292, "unscreened_plasma_energy_eV": 1.32, "states_at_the_fermi_level_per_eV_cm3": 3e+21}, "rigid_bands'_change_with_spin_orbit_coupling": {"fermi_level's_depth_eV": 0.053, "optical_mass_percent": 15}}, "band_at_the_fermi_surface": {"slope_over_the_undoped_band's": 0.98, "at_each_pair_of_k_points": [0.98, 0.98, 0.98, 0.98], "with_only_the_seven_nearest_put_down_to_the_array": 0.97, "with_the_array's_own_slowing": 0.95, "weight_kept_percent": 94, "on_the_dopant_percent": 1.6, "mostly_in_its_shell": "p", "on_the_replaced_atom_when_undoped_percent": 0.6}, "scattering_potential_for_holes_eV_ang3": 49.0}, "TASK, a meta-GGA made for band gaps": {"k_mesh": "5×5×5, through Γ", "spin": "It was run without spin.", "outcome": "Each dopant gives 1 free hole to the host's valence band, or 3.7×10²⁰ cm⁻³.", "undoped_gap_eV": 1.105, "gap_change_eV": -0.036, "conduction_edge": {"shift_eV": 0.028, "weight_kept_percent": 99, "on_the_dopant_percent": 0.2}, "valence_edge": {"shift_eV": 0.064, "weight_kept_percent": 97, "on_the_dopant_percent": 1.2}, "next_valleys": [{"band": "conduction", "at": "L", "from_the_edge_when_undoped_eV": 0.541, "change_eV": -0.001}], "free_holes": {"with_the_dopant": {"fermi_level_below_the_valence_edge_eV": 0.207, "fermi_level_below_the_conduction_edge_eV": 1.276, "optical_mass_in_electron_masses": 0.273, "unscreened_plasma_energy_eV": 1.36}, "undoped_in_a_uniform_background": {"gap_change_eV": 0.009, "fermi_level_below_the_valence_edge_eV": 0.213, "optical_mass_in_electron_masses": 0.267, "unscreened_plasma_energy_eV": 1.37}, "undoped_with_rigid_bands": {"fermi_level_below_the_valence_edge_eV": 0.213, "optical_mass_in_electron_masses": 0.267, "unscreened_plasma_energy_eV": 1.38, "states_at_the_fermi_level_per_eV_cm3": 2.7e+21}}, "band_at_the_fermi_surface": {"slope_over_the_undoped_band's": 0.98, "at_each_pair_of_k_points": [0.98, 0.98, 0.98, 0.98], "with_only_the_seven_nearest_put_down_to_the_array": 0.97, "with_the_array's_own_slowing": 0.95, "weight_kept_percent": 94, "on_the_dopant_percent": 1.4, "mostly_in_its_shell": "p", "on_the_replaced_atom_when_undoped_percent": 0.6}, "scattering_potential_for_holes_eV_ang3": 47.0}, "LAK, a meta-GGA made for gaps and bonding": {"k_mesh": "5×5×5, through Γ", "spin": "It was run without spin.", "outcome": "Each dopant gives 1 free hole to the host's valence band, or 3.7×10²⁰ cm⁻³.", "undoped_gap_eV": 1.111, "gap_change_eV": -0.041, "conduction_edge": {"shift_eV": 0.027, "weight_kept_percent": 99, "on_the_dopant_percent": 0.3}, "valence_edge": {"shift_eV": 0.069, "weight_kept_percent": 95, "on_the_dopant_percent": 1.6}, "next_valleys": [{"band": "conduction", "at": "L", "from_the_edge_when_undoped_eV": 0.451, "change_eV": -0.001}], "free_holes": {"with_the_dopant": {"fermi_level_below_the_valence_edge_eV": 0.18, "fermi_level_below_the_conduction_edge_eV": 1.25, "optical_mass_in_electron_masses": 0.317, "unscreened_plasma_energy_eV": 1.26}, "undoped_in_a_uniform_background": {"gap_change_eV": 0.007, "fermi_level_below_the_valence_edge_eV": 0.187, "optical_mass_in_electron_masses": 0.307, "unscreened_plasma_energy_eV": 1.28}, "undoped_with_rigid_bands": {"fermi_level_below_the_valence_edge_eV": 0.187, "optical_mass_in_electron_masses": 0.307, "unscreened_plasma_energy_eV": 1.28, "states_at_the_fermi_level_per_eV_cm3": 3.1e+21}}, "band_at_the_fermi_surface": {"slope_over_the_undoped_band's": 0.97, "at_each_pair_of_k_points": [0.97, 0.97, 0.97, 0.97], "with_only_the_seven_nearest_put_down_to_the_array": 0.97, "with_the_array's_own_slowing": 0.94, "weight_kept_percent": 92, "on_the_dopant_percent": 1.9, "mostly_in_its_shell": "p", "on_the_replaced_atom_when_undoped_percent": 0.6}, "scattering_potential_for_holes_eV_ang3": 51.0}, "no_result": {"HSE06": "It wasn't run in this cell."}, "agreement": "The methods agree on the number of free carriers. At the undoped lattice the gap narrows in r²SCAN, TASK and LAK. Against the rigid bands', the optical mass changes by no more than 8% in r²SCAN, TASK and LAK."}, "run_times": ["PBEsol relaxation of a doped cell in VASP, 6 runs (64 atoms): 171 to 437 s each on 8 vCPUs (AMD EPYC).", "r²SCAN relaxation of a doped cell in VASP (64 atoms): 473 s on 16 vCPUs (AMD EPYC).", "r²SCAN relaxation of a doped cell in VASP, 2 runs (64 to 128 atoms): 793 to 1,285 s each on 32 vCPUs (AMD EPYC).", "r²SCAN bands of the doped cell in VASP (128 atoms): 1,345 s on 32 vCPUs (AMD EPYC).", "r²SCAN stress of the doped cell in VASP (128 atoms): 2,812 s on 32 vCPUs (AMD EPYC).", "r²SCAN stress of the undoped cell in VASP (128 atoms): 1,662 s on 32 vCPUs (AMD EPYC).", "r²SCAN bands of the undoped cell in VASP (128 atoms): 986 s on 32 vCPUs (AMD EPYC).", "r²SCAN bands of the undoped cell with carriers in a uniform background in VASP (128 atoms): 1,625 s on 32 vCPUs (AMD EPYC).", "TASK bands of the doped cell in VASP (128 atoms): 1,914 s on 32 vCPUs (AMD EPYC).", "TASK bands of the undoped cell in VASP (128 atoms): 1,532 s on 32 vCPUs (AMD EPYC).", "TASK bands of the undoped cell with carriers in a uniform background in VASP (128 atoms): 2,264 s on 32 vCPUs (AMD EPYC).", "LAK bands of the doped cell in VASP (128 atoms): 1,650 s on 32 vCPUs (AMD EPYC).", "LAK bands of the undoped cell in VASP (128 atoms): 1,574 s on 32 vCPUs (AMD EPYC).", "LAK bands of the undoped cell with carriers in a uniform background in VASP (128 atoms): 1,281 s on 32 vCPUs (AMD EPYC)."]}